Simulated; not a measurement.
{"formula": "Cs2Li2CeO4", "space_group": "C2/m", "property": "effective masses", "method": {"name": "r²SCAN without spin–orbit coupling or phonons, as the bare bands' conductivity masses, averaged over each edge's carriers at 300 K", "program": "The DFT code and BoltzTraP2 26.3.1"}, "notes": ["A carrier's mass is the harmonic mean over directions.", "The distance to the next band is the least at one k-point, among the states within 0.1 eV of the edge.", "A density-of-states mass gives the effective density of states at 300 K, and can lie under the conductivity mass where a band isn't parabolic.", "Values are capped at 50 mₑ. A heavier mass is only rough, and the interpolation's noise can make it far too light.", "Coordinates of k are in the reciprocal axes of the conventional cell.", "The remaining notes are on the crystal's structure and ground state.", "The gap in r²SCAN is typically 20 to 30% too narrow, by our tests."], "caution": "Some of these results are doubtful; see the notes after them.", "structure": {"cell": {"a": 12.782, "b": 3.612, "c": 6.92, "beta": 109.87}, "sites": [["Cs", "4i", 0.1454, 0, 0.5805], ["Li", "4i", 0.3188, 0, 0.0176], ["Ce", "2a", 0, 0, 0], ["O", "4i", 0.1861, 0, 0.1081], ["O", "4i", 0.4799, 0, 0.1949]], "relaxed_in": "r²SCAN", "starting_structure": "a calculated one from the Alexandria database"}, "values": {"electron_mass_mₑ": 31, "electron_masses_by_direction_mₑ": {"along b": 14, "at 4° from c": "over 50", "at 4° from the normal to the bc plane": "over 50"}, "electron_density_of_states_mass_mₑ": 17, "effective_density_of_conduction_states_at_300_K_per_cm3": 1.8e+21, "conduction_bottom_at": "Γ", "distance_to_the_next_conduction_band_eV": 0.16, "hole_mass_mₑ": 4.4, "hole_masses_by_direction_mₑ": {"normal to the bc plane": 2.2, "along b": 8.0, "along c": 8.8}, "hole_density_of_states_mass_mₑ": 7.9, "effective_density_of_valence_states_at_300_K_per_cm3": 5.5e+20, "valence_top_at": "zone-boundary point k = (0, 0, 0.5)", "distance_to_the_next_valence_band_eV": 0.16}, "ground_state": {"method": "r²SCAN", "program": "dft", "energy_above_hull_meV_per_atom": 0, "magnetic_order": "none"}, "notes_on_the_results": {"notes": ["Electrons, whose edge lies at Γ: 13.9 mₑ along b, 50 at 4° from c and 290 at 4° from the normal to the bc plane, with a harmonic mean of 31.5. Their density-of-states mass, with all bands and valleys, is 17.4 mₑ. At the edge's own wavevector, the next band lies 0.19 eV higher. Among the states within 0.1 eV of the edge, that vertical distance falls to about 0.16 eV.", "HSE06 puts the valence top at zone-boundary point k = (1, 0, −0.5), so the holes' masses may differ from these.", "The conduction band may be cerium's 4f, which r²SCAN misplaces."], "on_the_method": {"known_error": "We have no test on bands as narrow as its electrons' and holes', whose masses depend strongly on the functional, and whose real carriers often hop as small polarons."}}, "run_times": {"this_property": ["r²SCAN single point with band energies, 2 runs (9 atoms, 80 k-points): 7 s (bands at 1 k-point) and 14 s (bands at 121 k-points) on 4 vCPUs (AMD EPYC).", "r²SCAN single point with band energies, 4 runs (9 atoms, 80 k-points): from 4 s (bands at 186 k-points) to 7 s (bands at 320 k-points) on 16 vCPUs (AMD EPYC), summing to 25 s.", "BoltzTraP2, band interpolation and Boltzmann transport (9 atoms, 8 bands, 565 irreducible k-points): 18 s on 4 vCPUs (AMD EPYC).", "Together these used 9.3 vCPU-minutes."]}}